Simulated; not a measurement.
{"formula": "Mg2Ir2Al3", "space_group": "C2/m", "property": "orbital make-up of the electronic states", "method": {"name": "r²SCAN, with Löwdin's projections of the states", "program": "our DFT code", "known_error": "In our tests on 61 crystals, our DFT code and VASP agreed within 0.05 eV on a centre and 1 point on a share nine times in ten, but another choice of orbitals often changes a share by 10 to 60% of itself, and typically moves a centre by 0.1 eV, or by 0.3 for an early metal's d and 0.7 for a metal's p."}, "notes": ["Our DFT code projects the states on free atoms' orbitals, made orthogonal by Löwdin's method, and our own script averages over energy, so counts and shares are approximate.", "A shell's centre is the mean energy of the middle 80% of its filled states, over all its element's atoms, and its marks are the means around their 10% and 90% points. Its count includes its share of the bonds, so a formally empty shell has one too.", "Energies are from the Fermi level, and states are counted down to −12 eV, or −17 for Al 3p. A shell may have gaps between its marks, so its centre is a mean and needn't be a level. Weight in a distant band can pull a mark far out, and the centre too.", "Densities of states are of both spins, and are converged to about 5%, except beside narrow peaks and in dips. Those at the Fermi level are averaged over about 0.1 eV, so beside a steep edge they take in its tail.", "The rest of the states lies in shells that aren't named, such as most elements' outer s, or in no orbital, as between the atoms. Most metals' empty p shells aren't projected on, so their neighbours' counts and shares take in part of that weight.", "These states are calculated without spin–orbit coupling, which would split Ir 5d."], "structure": {"cell": {"a": 9.58, "b": 3.889, "c": 6.948, "beta": 113.18}, "sites": [["Mg", "4i", 0.348, 0, 0.1971], ["Ir", "4i", 0.3629, 0, 0.7914], ["Al", "2a", 0, 0, 0], ["Al", "4i", 0.1406, 0, 0.4439]], "relaxed_in": "r²SCAN", "starting_structure": "a calculated one from the Alexandria database"}, "values": {"filled_shells": {"Ir 5d": {"electrons_per_atom": 8.4, "centre_eV": -2.94, "lower_mark_eV": -4.8, "upper_mark_eV": -1.3}, "Al 3p": {"electrons_per_atom": 2.4, "centre_eV": -3.71, "lower_mark_eV": -7.2, "upper_mark_eV": -0.7}}, "states_at_the_fermi_level_per_eV_per_atom": 0.38, "mean_states_per_eV_per_atom_in_ranges_from_the_fermi_level": {"−1.5 to 0 eV": 0.43, "−0.3 to 0 eV": 0.39, "0 to 0.3 eV": 0.35, "0 to 1.5 eV": 0.29}, "shares_at_the_fermi_level_percent": {"Al 3p": 42, "Ir 5d": 30, "the rest": 27}, "states_at_the_fermi_level_per_eV_per_atom_of_its_element": {"Ir 5d": 0.41, "Al 3p": 0.38}}, "ground_state": {"method": "r²SCAN", "program": "our DFT code", "energy_above_hull_meV_per_atom": 53, "magnetic_order": "none"}, "notes_on_the_results": {"notes": ["Within 1.5 eV of the Fermi level the density of states, per eV and atom and averaged over about 0.1 eV, is highest (0.53) at −1.40 eV. Within 1.5 eV of the Fermi level it is lowest (0.24) at +1.40 eV."]}, "run_times": {"this_property": ["Our DFT code, r²SCAN single point with density of states (7 atoms, 600 k-points, 3,564-point k-mesh for the density of states): 26 s on 16 vCPUs (AMD EPYC)."]}}